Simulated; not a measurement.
{"formula": "CuCd2NpO6", "space_group": "C2/m", "property": "relaxed structure and formation energy", "method": {"name": "r²SCAN", "program": "dft", "known_error": "On compounds of Pa to Cm in our tests, with or without rVV10, it missed over 50 measured formation enthalpies by 0.07 to 0.08 eV per atom and 147 volumes by 2.2% on average."}, "notes": ["A learned potential took the relaxation's first steps, and DFT finished it. No distortion of lower symmetry was looked for, except any that an order of spins or orbitals brings, so the crystal may be unstable against one.", "The values with spin–orbit coupling rest on a further run, with no atom moved and the spins started along c. All the others leave it out. With Pa to Cm we haven't tested the coupling's effect on the formation energy against measurement, and it can differ much between functionals and between programs.", "The hull is built from a list of measured and predicted phases of these elements, in the same method. Most of those were relaxed by a learned potential and then loosely by DFT, which in a few left the potential's cell as it was.", "In our tests the cohesive energies of 22 transition metals missed by 0.4 eV per atom on average, and a compound carries its elements' errors in proportion.", "In our tests the cohesive energies of Th to Cm missed by up to 1 eV per atom.", "A label such as O1 counts that element's sites, in the structure's order.", "The formation energy is relative to fcc Cu, hcp Cd, α-Np and O₂ molecules.", "Our list of phases has no other structure of this formula, so none was compared.", "A partly filled 5f shell has several states in r²SCAN, and a calculation can end in one that is up to 0.1 eV per atom above the lowest, with another gap and another ranking of the magnetic orders.", "The moments on neptunium are the spins alone, without the orbital moment, which opposes the spin and is usually as large or larger. The real moments on neptunium, and their order, may be quite different, or they may vanish.", "Neptunium has no stable isotope, so this crystal is radioactive.", "Its gap is called direct or indirect in the zone of the magnetic cell, which is twice as large as the crystal's primitive cell and folds its bands. r²SCAN puts the filled 5f levels of neptunium too high and the empty ones too low, so the real gap may be much wider than r²SCAN's, as it was by 1.5 to 2 eV in our tests of three dioxides.", "r²SCAN can choose the wrong magnetic order, or give one to a crystal that really has none."], "structure": {"cell": {"a": 10.104, "b": 5.607, "c": 5.295, "beta": 118.81}, "sites": [["Cu", "2a", 0, 0, 0], ["Cd", "4i", 0.2519, 0, 0.8098], ["Np", "2d", 0, 0.5, 0.5], ["O", "4i", 0.2971, 0, 0.4504], ["O", "8j", 0.0766, 0.2378, 0.8386]], "relaxed_in": "r²SCAN", "before_relaxation": {"source": "a calculated one from the Alexandria database", "space_group": "C2/m", "cell": {"a": 10.43, "b": 5.665, "c": 5.302, "beta": 117.92}, "sites": [["Cu", "2a", 0, 0, 0], ["Cd", "4i", 0.2513, 0, 0.8154], ["Np", "2d", 0, 0.5, 0.5], ["O", "4i", 0.3061, 0, 0.4656], ["O", "8j", 0.0781, 0.2374, 0.8397]]}}, "values": {"formation_energy_eV_per_atom": -1.868, "energy_above_hull_meV_per_atom": 26, "cohesive_energy_eV_per_atom": 4.61, "band_gap_eV": 0.98, "gap_is_direct": false, "least_direct_gap_eV": 1.4, "density_g_per_cm3": 7.85, "volume_Å3_per_atom": 13.14, "magnetic_order": "antiferromagnetic", "kind_of_order_is_decided_in_this_method": true, "net_moment_μB_per_formula_unit": 0.0, "formation_energy_with_spin_orbit_eV_per_atom": -1.893, "band_gap_with_spin_orbit_eV": 0.92, "dimensions_of_bonding": 3, "is_polar": false, "nearest_neighbours_Å": {"Cu–O": 1.94, "Np–O": 1.94, "Cd–O": 2.16}, "neighbours": {"Cu": "6 O (4 at 1.94 and 2 at 2.79 Å) [CuO₄ square]", "Cd": "5 O (1 at 2.16, 2 at 2.28 and 2 at 2.35 Å) [distorted CdO₅ square pyramid]", "Np": "6 O (2 at 1.94 and 4 at 2.15 Å) [NpO₆ octahedron, uneven bonds, angles 86 to 94°]", "O1": "1 Np at 1.94 Å, 1 Cd at 2.16 Å and 1 Cu at 2.79 Å", "O2": "1 Cu at 1.94 Å, 1 Np at 2.15 Å and 2 Cd at 2.28 and 2.35 Å"}, "shortest_distances_of_other_pairs_Å": {"Cu–Cd": 3.16, "Cd–Np": 3.29, "Cd–Cd": 3.46, "Cu–Np": 3.86}, "lowest_mixture_of_other_formulas": [{"formula": "Cd3NpO6", "space_group": "P2_1/c", "share_of_atoms": 0.5, "formation_energy_eV_per_atom": -1.993, "structure_is_by_analogy": true}, {"formula": "CdNpO4", "space_group": "Cmmm", "share_of_atoms": 0.3, "formation_energy_eV_per_atom": -2.478, "structure_is_by_analogy": true}, {"formula": "CuO", "space_group": "C2/c", "share_of_atoms": 0.2, "formation_energy_eV_per_atom": -0.771, "structure_is_from": "the Materials Project"}], "energy_above_that_mixture_meV_per_atom": 26}, "notes_on_the_results": {"notes": ["Through its 6 O, Cu shares edges with 2 Cd, and corners with 6 Cd and 6 Np. Through its 5 O, Cd shares edges with 1 Cu, 2 Cd and 1 Np, and corners with 3 Cu and 3 Np. Through its 6 O, Np shares edges with 2 Cd, and corners with 6 Cu and 6 Cd."]}, "run_times": {"relaxation_and_ground_state": ["The learned potential PET-OMat, first guess at the structure, which DFT may not use (10 atoms): 6 s on 4 vCPUs (Intel Xeon).", "r²SCAN single point, 7 runs (10 atoms): from 16 s (150 k-points, light settings) to 56 s (6×6×6 k-mesh, spin-polarised, light settings) on 4 vCPUs (Intel Xeon), summing to 4.9 min.", "r²SCAN single point, 22 runs (spin-polarised): from 15 s (20 atoms, 72 k-points, light settings) to 4.4 min (40 atoms, 64 k-points, light settings) on 16 vCPUs (Intel Xeon), summing to 16 min.", "r²SCAN relaxation (10 atoms, 144 k-points, spin-polarised, 9 steps): 86 s on 16 vCPUs (Intel Xeon).", "r²SCAN single point with band energies, 3 runs (20 atoms, spin-polarised): from 22 s (24 k-points, bands at 14 k-points) to 1.9 min (150 k-points, bands at 91 k-points) on 16 vCPUs (Intel Xeon), summing to 3.2 min.", "r²SCAN+SOC single point with band energies (20 atoms, 24 k-points, bands at 14 k-points): 2.1 min on 16 vCPUs (Intel Xeon).", "Together these used 6.5 vCPU-hours."]}}